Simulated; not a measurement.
{"formula": "CsK2BO3", "space_group": "Pmmn", "property": "electric field gradients and quadrupole couplings", "method": {"name": "r²SCAN", "program": "dft", "known_error": "In our tests on 74 crystals, 83 quadrupole couplings of various elements lay typically 10% from the measured ones, and within 25% four times in five, though small ones can be far off."}, "notes": ["The gradients are for atoms at rest. Vzz is the tensor's principal value of largest size. A coupling is the size of eQVzz/h, for the isotope's tabulated quadrupole moment Q (Stone, IAEA, INDC(NDS)-0833, 2021). A site's number counts its element's sites in the structure's order.", "The remaining notes are on the crystal's structure and ground state.", "The gap in r²SCAN is typically 20 to 30% too narrow, by our tests."], "values": {"sites": {"Cs": {"Vzz_1e21_V_per_m2": -14.8, "asymmetry": 0.33, "isotope": "133Cs", "quadrupole_coupling_size_MHz": 1.23, "highest_NQR_line_MHz": 0.261}, "K": {"Vzz_1e21_V_per_m2": -2.06, "asymmetry": 0.66, "isotope": "39K", "quadrupole_coupling_size_MHz": 3.01, "highest_NQR_line_MHz": 1.61}, "B": {"Vzz_1e21_V_per_m2": 2.62, "asymmetry": 0.09, "Vzz_axis": "along b", "isotope": "11B", "quadrupole_coupling_size_MHz": 2.57, "highest_NQR_line_MHz": 1.29}, "O1": {"Vzz_1e21_V_per_m2": -6.35, "asymmetry": 0.45, "isotope": "17O", "quadrupole_coupling_size_MHz": 3.93, "highest_NQR_line_MHz": 1.14}, "O2": {"Vzz_1e21_V_per_m2": -6.38, "asymmetry": 0.52, "isotope": "17O", "quadrupole_coupling_size_MHz": 3.95, "highest_NQR_line_MHz": 1.13}}}, "structure": {"origin_choice": 2, "cell": {"a": 6.128, "b": 6.764, "c": 6.175}, "sites": [["Cs", "2a", 0.25, 0.25, 0.0913], ["K", "4e", 0.25, 0.5198, 0.6276], ["B", "2b", 0.25, 0.75, 0.1955], ["O", "2b", 0.25, 0.75, 0.9713], ["O", "4f", 0.5541, 0.25, 0.6883]], "relaxed_in": "r²SCAN", "starting_structure": "a calculated one, made by putting other elements into a structure from the Materials Project or the Crystallography Open Database and relaxing it with the learned potential PET-OMat"}, "ground_state": {"method": "r²SCAN", "program": "dft", "energy_above_hull_meV_per_atom": 0, "magnetic_order": "none"}, "notes_on_the_results": {"notes": ["By Löwdin's projections, B's p orbital along the axis of Vzz holds 0.61 electrons, and the two across it 0.65 each on average. These counts move charge from anions to cations, so they compare only between sites with like neighbours, and to about 0.03 electron. In our tests an imbalance of under 0.2 electron followed the gradient poorly."]}, "run_times": {"this_property": ["r²SCAN single point with electric field gradients (14 atoms, 150 k-points): 8 s on 4 vCPUs (AMD EPYC).", "r²SCAN single point (14 atoms, 150 k-points): 29 s on 4 vCPUs (Intel Xeon).", "Together these used 2.5 vCPU-minutes."]}}